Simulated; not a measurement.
{"formula": "RuGa2", "space_group": "Fddd", "property": "point defect", "of": {"defect": "B on Ga's site"}, "method": {"name": "HSE06 supercell at one k-point, with the atoms held where r²SCAN left them after a search in PBEsol, and corrected for its size", "program": "VASP 6.6.1, with our DFT code for the band gap and the permittivities, and pydefect 0.10.1 for the correction", "known_error": "This sort of defect wasn't checked systematically, but donors' levels deeper than 0.1 eV were 0.3 eV from measured ones on average, and anion vacancies' 0.5 eV."}, "notes": ["Charges from +2 to −2 were calculated, in a supercell of 48 atoms whose images lie 9.5 Å apart. There, at one mean-value k-point, away from Γ, VASP relaxed 13 defect structures with PBEsol, and then, with r²SCAN, the best at each charge that the defect held. A relaxation stops, often at its first step in the second functional, once it is predicted to gain under 4 meV more in the first or 8 meV in the second, and that gain is counted. One that runs out of steps may have up to 50 meV left. The size correction (after Kumagai and Oba) uses a static permittivity of 39 to 95 by axis.", "VASP then ran HSE06 on one of the defect's structures and on the perfect cell, with the atoms held. Those are the states that were stable in r²SCAN or might become so, and the hybrid hasn't tested any other charge. The valence-band top is the perfect cell's highest level, moved by r²SCAN's step from its k-point to the true top, and the gap of 0.6 eV is HSE06's by our DFT code.", "An electron that might trap itself beside it wasn't sought. Only the nearest neighbours are listed, so longer bonds may be left out.", "The remaining notes are on the crystal's structure and ground state.", "In an intermetallic compound, boride, carbide or silicide of a transition metal, the gap in r²SCAN can be too wide as well as too narrow."], "values": {"host_band_gap_eV": 0.58, "stable_charges": [0], "transition_levels": []}, "structure": {"origin_choice": 2, "cell": {"a": 4.726, "b": 8.186, "c": 8.682}, "sites": [["Ru", "8a", 0.125, 0.125, 0.125], ["Ga", "16f", 0.125, 0.4556, 0.125]], "relaxed_in": "r²SCAN", "starting_structure": "a calculated one from the Materials Project"}, "ground_state": {"method": "r²SCAN", "program": "our DFT code", "energy_above_hull_meV_per_atom": 0, "magnetic_order": "none"}, "notes_on_the_results": {"notes": ["The defect is neutral at every Fermi level, with no level found in the gap. No positive state was found to be stable in the gap. No negative state was found to be stable in the gap.", "Counting from the valence-band top, the study from r²SCAN's energies, in the same gap, has no level in the gap.", "At a charge of 0, it has 4 Ru at 2.24 to 2.82 Å and 4 Ga at 2.41 to 2.63 Å, where Ga had 5 Ru at 2.56 to 2.74 Å and 5 Ga at 2.58 to 2.77 Å (of which 1 Ru is now 3.15 Å away and 1 Ga is now 3.04 Å away), and lies 0.4 Å off the site."]}, "run_times": {"this_property": ["Our DFT code, r²SCAN single point (6 atoms, 5×5×5 k-mesh): 5 s on 4 vCPUs (AMD EPYC).", "Our DFT code, HSE06 single point with band energies (6 atoms, 6×6×6 k-mesh, bands at 5 k-points): 66 s on 16 vCPUs (AMD EPYC).", "Our DFT code, r²SCAN single point with band energies (6 atoms, 6×6×6 k-mesh, bands at 4 k-points): 6 s on 4 vCPUs (AMD EPYC).", "Our DFT code, r²SCAN DFPT Γ-point phonons, permittivity and Born charges with their ground state (6 atoms, 256 k-points, 11×11×11 k-mesh for the density and further k-points of its own for the field's response): 62 s on 16 vCPUs (AMD EPYC).", "pydefect, finite-size charge corrections, 12 runs: 2 to 4 s each on 4 vCPUs (AMD EPYC), summing to 36 s.", "Its runs, timed or not, include those on the perfect crystal, and the semilocal search for the defect's structures."]}}